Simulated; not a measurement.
{"formula": "ZnCrIrO6", "space_group": "P4_2nm", "property": "Bader charges", "method": {"name": "r²SCAN, with Bader's analysis of the density", "program": "our DFT code", "known_error": "In our tests on over 100 crystals, our DFT code's and VASP's mean charges of an element differed by 0.01 e in the median, and by about 0.3 e at most, in perchlorates, where our DFT code's match a calculation with all the electrons."}, "notes": ["A Bader charge is not an oxidation state: in a salt it's usually smaller, and in an alloy it also counts how the atoms share the space.", "Our own script averages the atoms' charges, and gives any maximum of the density on a bond between two like atoms of a non-metal or metalloid to those atoms.", "Electrons between the atoms, as in an electride, count as an atom's unless the density has a maximum there.", "The values leave out spin–orbit coupling.", "The remaining notes are on the crystal's structure and ground state.", "Without a U, r²SCAN can turn an insulating oxide or halide with moments into a metal.", "The magnetic orders were compared without spin–orbit coupling, which is strong on Ir, and can change which is lowest.", "r²SCAN can give a metal moments that are too large, or that the real one lacks, and can choose the wrong order."], "values": {"mean_charges_e": {"Zn": 1.46, "Cr": 2.08, "Ir": 2.25, "O": -0.97}, "mean_basin_volumes_Å3": {"Zn": 8.1, "Cr": 6.8, "Ir": 10.6, "O": 11.0}}, "structure": {"cell": {"a": 4.518, "c": 8.999}, "sites": [["Zn", "2a", 0, 0, 0], ["Cr", "2a", 0, 0, 0.3303], ["Ir", "2a", 0, 0, 0.6675], ["O", "4c", 0.1858, 0.1858, 0.4971], ["O", "4c", 0.2072, 0.2072, 0.822], ["O", "4c", 0.2025, 0.2025, 0.1739]], "relaxed_in": "r²SCAN", "starting_structure": "a calculated one from the Alexandria database"}, "ground_state": {"method": "r²SCAN", "program": "our DFT code", "energy_above_hull_meV_per_atom": 135, "magnetic_order": "antiferromagnetic"}, "notes_on_the_results": {"notes": ["The remaining notes are on the crystal's structure and ground state.", "Spin–orbit coupling takes the ground state's density of states at the Fermi level from 0.12 to 0.20 per eV per atom."]}, "run_times": {"this_property": ["Our DFT code, r²SCAN single point with Bader charges (36 atoms, 243 k-points, spin-polarised): 58 s on 16 vCPUs (AMD EPYC)."]}}